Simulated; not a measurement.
{"formula": "CuUI6", "space_group": "C2", "property": "refractive index and optical absorption", "method": {"name": "r²SCAN+rVV10 by independent particles, moved to HSE06's gap, without excitons, local fields, phonons or spin–orbit coupling", "program": "dft", "known_error": "We have no test on magnets, and in our tests on 54 other crystals with direct gaps over 1.2 eV, it missed the refractive index measured below the gap by 3% on average."}, "notes": ["Spin–orbit coupling, which is left out, splits a partly filled f shell, and may change the gap and this spectrum markedly.", "The onsets share the error of HSE06's gap. We have no test on such magnets, and in our tests on four magnetic dioxides of actinides HSE06 missed the measured gap by 0.3 eV on average.", "The remaining notes are on the crystal's structure and ground state.", "A partly filled 5f shell has several states in r²SCAN, and a calculation can end in one that is up to 0.1 eV per atom above the lowest, with another gap and another ranking of the magnetic orders.", "The ground state's moments on uranium are the spins alone, without the orbital moments that spin–orbit coupling brings. The real moments on uranium, and their order, may be quite different, or they may vanish.", "r²SCAN puts the filled 5f levels of uranium too high and the empty ones too low, so the real gap may be much wider than r²SCAN's, as it was by 1.5 to 2 eV in our tests of three dioxides.", "r²SCAN+rVV10 can choose the wrong magnetic order, or give one to a crystal that really has none."], "caution": "The crystal's structure or ground state is in some doubt; see the notes after the results.", "structure": {"cell": {"a": 7.166, "b": 12.93, "c": 6.827, "beta": 99.39}, "sites": [["Cu", "2a", 0, 0, 0], ["U", "2b", 0, 0.0817, 0.5], ["I", "4c", 0.1972, 0.9142, 0.7557], ["I", "4c", 0.2084, 0.2417, 0.7376], ["I", "4c", 0.2117, 0.5824, 0.759]], "relaxed_in": "r²SCAN+rVV10", "starting_structure": "a calculated one, made by putting other elements into a structure from the Materials Project or the Crystallography Open Database and relaxing it with the learned potential PET-OMat"}, "values": {"refractive_index_at_long_wavelengths": 2.47, "electronic_permittivity": 6.12, "refractive_index_at_589_nm": 2.53, "refractive_index_at_589_nm_by_polarisation": {"at 10° from a": 2.28, "at 20° from c": 2.62, "along b": 2.68}, "birefringence_at_long_wavelengths": 0.329, "birefringence_at_589_nm": 0.393, "abbe_number": null, "onset_of_direct_absorption_at_1_per_μm_eV": 1.38, "onset_above_band_gap_eV": 0.01, "onset_of_direct_absorption_at_10_per_μm_eV": 1.42, "direct_absorption_at_589_nm_per_μm": 12, "efficiency_of_an_ideal_solar_cell_0.5_μm_thick_by_direct_absorption_percent": 31.7}, "ground_state": {"method": "r²SCAN+rVV10", "program": "dft", "energy_above_hull_meV_per_atom": 0, "magnetic_order": "antiferromagnetic"}, "notes_on_the_results": {"notes": ["Every transition is moved up by 0.68 eV, which makes the least direct gap 1.38 eV, as in HSE06. That is also its band gap.", "The transition across r²SCAN+rVV10's least direct gap is weak: its Kane energy 2|p|²/m is 0.09 eV, as a mean over polarisations. That is summed over the 2 transitions within about 0.03 eV of the lowest. No transition at that point up to 3.0 eV higher has a mean Kane energy of 1 eV. But absorption is strong just above that gap, so the transition across the least direct gap doesn't describe the edge.", "Some polarisation reaches 1 per μm at 1.38 eV, and at 1.47 eV all of them do, a spread of 0.09 eV. The first polarisation lies at 8° from c and the last along b, 90° apart.", "Up to 8 eV, the mean ε₂, smoothed by 0.1 eV, has peaks of 3.3 at 1.5 eV, 3.7 at 2.6 eV and 4.7 at 5.2 eV.", "Light of 589 nm lies above the direct gap, so the index there is the real part of a complex one, which we haven't tested and which can change fast with the wavelength. The mean index doesn't rise from 656 nm to 486, where it is 2.81 and 2.61, so it has no Abbe number.", "Sunlight (AM1.5G) offers 33.8 mA/cm² above the band gap of 1.38 eV, of which a film 500 nm thick on a mirror, with no reflection at its front, absorbs 31.9. With only the radiative loss of a perfect absorber with that gap, a film's efficiency would be 31.7%.", "In a magnet one shift for all transitions is crude, and those within an ion's own shell, which colour many such crystals, are missing. Local fields would lower the index and the absorption most for light polarised perpendicular to its chains. With uranium, spin–orbit coupling could lower the edge by anything from almost nothing to about 1.2 eV, and no value from this spectrum is corrected for that. If p, d or f levels of uranium and I form a band edge, spin–orbit coupling mixes them, which can brighten a weak or forbidden transition, though not one that parity forbids, and can shrink the spread between polarisations. r²SCAN+rVV10 misplaces the f levels of uranium, so the transitions from or to them are unreliable.", "The remaining notes are on the crystal's structure and ground state.", "The ground state's band edges weren't searched for again with spin–orbit coupling, so its gap with that may be too wide."]}, "run_times": {"this_property": ["HSE06 single point with band energies, 2 runs (16 atoms, 12 k-points, bands at 8 k-points, spin-polarised): 15 to 22 min each on 32 vCPUs (Intel Xeon).", "PBEsol+U single point, with its SCF unconverged, 3 runs (16 atoms, 4 k-points, spin-polarised): 97 s to 2.7 min each on 4 vCPUs (Intel Xeon), summing to 7.0 min.", "PBEsol+U single point, 6 runs (16 atoms, 4 k-points, spin-polarised): 37 s to 16 min each on 4 vCPUs (Intel Xeon), summing to 38 min.", "PBEsol+U search for the lowest filling of the orbitals (16 atoms, 4 k-points, spin-polarised, light settings): 4.0 min on 4 vCPUs (Intel Xeon).", "r²SCAN+rVV10 single point with independent-particle optics, 2 runs (16 atoms, 64 k-points, spin-polarised): 2.4 min (1 k-point for the optics, 52 empty bands) and 54 min (129 empty bands, k·p interpolation between the k-points) on 16 vCPUs.", "Together these used 38 vCPU-hours."]}}